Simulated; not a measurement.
{"formula": "Pd5Zn2Al", "space_group": "Pbam", "property": "relaxed structure and formation energy", "method": {"name": "r²SCAN", "program": "dft", "known_error": "On alloys and other crystals with few anions or none in our tests, it missed measured formation enthalpies by 0.05 eV per atom and volumes by 1.5% on average. Its competing phases and elements may have used any of our builds. Put on one zero, their energies agreed within 0.13 meV per atom in nine of ten, but about one magnetic run in fifty ended in another state."}, "notes": ["A learned potential took the relaxation's first steps, and DFT finished it. No distortion of lower symmetry was looked for, except any that an order of spins or orbitals brings, so the crystal may be unstable against one.", "The hull is built from a list of measured and predicted phases of these elements, in the same method. Most of those were relaxed by a learned potential and then loosely by DFT, which in a few left the potential's cell as it was.", "In our tests the cohesive energies of 22 transition metals missed by 0.4 eV per atom on average, and a compound carries its elements' errors in proportion.", "The states at the Fermi level are averaged over about 0.1 eV.", "A label such as Pd1 counts that element's sites, in the structure's order.", "The formation energy is relative to fcc Pd (ferromagnetic in r²SCAN, unlike the real metal; the moments lower that metal by about 10 meV per Pd atom), hcp Zn and fcc Al.", "Our list of phases has no other structure of this formula, so none was compared."], "values": {"formation_energy_eV_per_atom": -0.649, "energy_above_hull_meV_per_atom": 0, "cohesive_energy_eV_per_atom": 4.03, "band_gap_eV": 0.0, "states_at_fermi_level_per_eV_per_atom": 0.25, "unenhanced_sommerfeld_coefficient_mJ_per_K2_per_mol_of_atoms": 0.6, "density_g_per_cm3": 10.05, "volume_Å3_per_atom": 14.24, "magnetic_order": "none", "dimensions_of_bonding": 3, "is_polar": false, "nearest_neighbours_Å": {"Pd–Al": 2.49, "Pd–Zn": 2.6}, "neighbours": {"Pd1": "4 Zn at 2.64 Å, 2 Al at 2.68 Å and 6 Pd (2 at 2.82 and 4 at 2.91 Å)", "Pd2": "1 Al at 2.49 Å, 4 Zn (2 at 2.60 and 2 at 2.84 Å) and 7 Pd (2 at 2.70, 1 at 2.82 and 4 at 2.87 Å)", "Pd3": "2 Al at 2.52 Å, 4 Zn at 2.61 to 2.79 Å and 7 Pd (4 at 2.87, 2 at 2.91 and 1 at 2.94 Å)", "Zn": "10 Pd at 2.60 to 2.84 Å", "Al": "8 Pd (2 at 2.49, 4 at 2.52 and 2 at 2.68 Å) [cube]"}, "shortest_distances_of_other_pairs_Å": {"Zn–Al": 3.09, "Zn–Zn": 3.32}, "lowest_mixture_of_other_formulas": [{"formula": "Pd5Zn3", "space_group": "Pbam", "share_of_atoms": 0.5, "formation_energy_eV_per_atom": -0.512, "structure_is_by_analogy": true}, {"formula": "Pd2Al", "space_group": "Pnma", "share_of_atoms": 0.375, "formation_energy_eV_per_atom": -0.828, "structure_is_from": "the Materials Project"}, {"formula": "PdZn", "space_group": "P4/mmm", "share_of_atoms": 0.125, "formation_energy_eV_per_atom": -0.596, "structure_is_from": "the Materials Project"}], "energy_above_that_mixture_meV_per_atom": -8}, "structure": {"cell": {"a": 5.364, "b": 10.362, "c": 4.1}, "sites": [["Pd", "2a", 0, 0, 0], ["Pd", "4g", 0.107, 0.2663, 0], ["Pd", "4h", 0.1771, 0.6084, 0.5], ["Zn", "4h", 0.1605, 0.8628, 0.5], ["Al", "2c", 0, 0.5, 0]], "relaxed_in": "r²SCAN", "before_relaxation": {"source": "a calculated one from the Alexandria database", "space_group": "Pbam", "cell": {"a": 5.432, "b": 10.477, "c": 4.132}, "sites": [["Pd", "2a", 0, 0, 0], ["Pd", "4g", 0.1015, 0.2654, 0], ["Pd", "4h", 0.1785, 0.6073, 0.5], ["Zn", "4h", 0.1613, 0.8614, 0.5], ["Al", "2c", 0, 0.5, 0]]}}, "notes_on_the_results": {"notes": ["The relaxed crystal is itself among the listed phases, one from Alexandria.", "No lower state came from starting with parallel spins.", "Its electrons could fill whole bands, but these overlap the next by at least 1.93 eV."]}, "run_times": {"relaxation_and_ground_state": ["The learned potential PET-MAD, first guess at the structure, which DFT may not use (16 atoms): 11 s on 4 vCPUs (Intel Xeon).", "r²SCAN single point (16 atoms, 48 k-points, spin-polarised): 8 s on 16 vCPUs (AMD EPYC).", "r²SCAN single point, 4 runs (16 atoms): from 15 s (168 k-points, light settings) to 55 s (168 k-points, spin-polarised, light settings) on 4 vCPUs, summing to 2.3 min.", "r²SCAN relaxation (16 atoms, 180 k-points, 5 steps): 18 s on 16 vCPUs (AMD EPYC).", "r²SCAN single point with band energies (16 atoms, 210 k-points, bands at 193 k-points): 19 s on 16 vCPUs (AMD EPYC).", "Together these used 22 vCPU-minutes."]}}